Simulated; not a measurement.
{"formula": "Al2SbAs", "space_group": "P-4m2", "property": "a calculation that gave no result", "of": {"calculation": "a search for hops in a learned potential", "settings": {"ion": "As", "by": "interstitial"}}, "method": {"name": "a search for hops in a learned potential, for the crystal as relaxed in r²SCAN+rVV10", "program": "UPET 0.3.1, and the DFT code"}, "notes": ["The remaining notes are on the crystal's structure and ground state.", "Without spin–orbit coupling, a narrow gap in r²SCAN+rVV10 of a compound of Sb, Te, Hg or Tl can be too wide as well as too narrow.", "With spin–orbit coupling a gap in r²SCAN+rVV10 is usually too narrow, so it needn't be nearer the real one than the gap without."], "structure": {"cell": {"a": 4.177, "c": 5.92}, "sites": [["Al", "2g", 0, 0.5, 0.2692], ["Sb", "1a", 0, 0, 0], ["As", "1c", 0.5, 0.5, 0.5]], "relaxed_in": "r²SCAN+rVV10", "starting_structure": "an ordered model of a disordered alloy, made by putting other elements into a structure from the Materials Project or the Crystallography Open Database and relaxing it with the learned potential PET-OMat"}, "ground_state": {"method": "r²SCAN+rVV10", "program": "dft", "energy_above_hull_meV_per_atom": 37, "magnetic_order": "none"}, "notes_on_the_results": {"notes": ["No barrier is given for interstitial As, since the search in the learned potential failed to reach the saddle of a hop that may decide the barrier, and a second search, in PET-OMat, gave no sound path either. So DFT had no sound path to calculate. The search ran in the learned potential PET-MAD, in a supercell of 64 atoms that repeats every 11.8 Å, with the crystal's lattice held. The interstitial and its saddles were then relaxed again in a cell of 256 atoms (20.5 Å), whose energies are given. The potential has no notion of charge. The interstitial can rest in several forms. Form A is a pair of As atoms 2.40 Å apart that share one As site. Form B, which is 0.03 eV higher, is a pair of As atoms 2.39 Å apart that share one As site. Form C, which is 0.20 eV higher, is at (0.25, 0.50, 0.04), with 1 Al at 2.32 Å and 2 Sb at 2.61 Å. Form D, which is 0.16 eV higher, is at (0.16, 0.22, 0.42), with 2 Al at 2.35 to 2.71 Å and 1 As at 2.38 Å. Energies are counted from the interstitial's lowest form. The interstitial's lowest hops are one from form A to form D, in which 2 atoms move together, by 1.26 and 1.16 Å, with its saddle at 0.21 eV; one from form A to form D, in which 2 atoms move together, by 1.62 and 1.26 Å, at 0.21 eV; one from form A to form A, in which 2 atoms move together, by 1.80 and 1.80 Å, at 0.21 eV; one from form D to form D, in which 2 atoms move together, by 1.91 and 1.91 Å, at 0.22 eV; one from form D to form D, of 1.05 Å, at 0.22 eV. Of 40 candidate hops, 21 were followed to a saddle. As the potential relaxes them, without DFT, the hops that it followed to a saddle cross the crystal along c at 0.67 eV, which is at best an upper limit. That figure doesn't count as a value. Halfway along, and roughly relaxed by the potential in the smaller cell, one hop whose saddle wasn't reached lies at 0.18 eV. The search broke down there, so that is no result. Its band had its highest image at 1.24 eV when given up, which is no result either. The search was then repeated with PET-OMat as the potential. As the potential relaxes them, without DFT, the hops that it followed to a saddle cross the crystal in the ab plane at 0.73 eV, which is at best an upper limit. That figure doesn't count as a value. Halfway along, and roughly relaxed by the potential in the smaller cell, one hop whose saddle wasn't reached lies at 0.19 eV (though its saddle is probably over 0.24). The search broke down there, so that is no result. Its band had its highest image at 20.16 eV when given up, which is no result either. Every barrier, place, length and energy here, but the perfect crystal's, comes from structures that the learned potential relaxed and DFT didn't. Fixed settings of the search for hops, unless a run says otherwise: BFGS relaxes the defect's forms to 0.015 eV/Å or for 150 steps, whichever comes first. A band starts with 5 to 9 images between its ends, and has springs of 1 eV/Å² and the improved tangent. FIRE moves it to 0.3 eV/Å or for 25 steps, and then, with its top image climbing and looser limits for the others, to 0.04 eV/Å or for 80 steps. A band that passes a resting place is split there. A top image that hasn't settled is then moved on its own, by BFGS. A hop is given up if its ends relax to other places, if over 0.12 eV/Å is left on its top image, or if an atom jumps over 2.2 Å between images. In a larger cell BFGS relaxes each form and saddle to 0.01 eV/Å or for 110 steps, with a saddle kept from moving along its band. Any band still running 120 minutes into the search is stopped, and so is any relaxation at 180 minutes. Within one search, any second potential only recalculates the energies, with no atom moved, and its figures aren't given here."]}, "run_times": {"this_calculation": ["The learned potential PET-MAD, relaxations and nudged elastic bands for an interstitial's hops (65 atoms, at least 21 paths, minima and saddles relaxed again with 257 atoms): 32 min on 16 vCPUs (Intel Xeon).", "The learned potential PET-OMat, relaxations and nudged elastic bands for an interstitial's hops (65 atoms, at least 19 paths, minima and saddles relaxed again with 257 atoms): 29 min on 16 vCPUs (AMD EPYC).", "Together these used 16 vCPU-hours."]}}